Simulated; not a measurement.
{"formula": "Na3Sb", "space_group": "Fm-3m", "property": "Seebeck coefficient against doping and temperature", "of": {"carriers": "holes"}, "method": {"name": "Boltzmann equation at a constant relaxation time, on r²SCAN's bands with spin–orbit coupling and without rVV10", "program": "The DFT code and BoltzTraP2 26.3.1", "known_error": "In our only tests with gaps over 1 eV in r²SCAN, on three oxides and TiCoSb, whose gaps reach 2.2 eV, it fell short of all 14 measured coefficients, typically by a third."}, "notes": ["BoltzTraP2 interpolated the bands from 92 k-points that symmetry leaves distinct, and misses further points near the edges by about 1 meV.", "Each mass is that of one parabolic band with as many holes and the same conductivity or Seebeck coefficient. Those are of the holes alone, and count the undoped crystal's own among them.", "While one sign of carrier conducts, the coefficient depends on how the relaxation time changes with energy, and not on its length. The second set of values has scattering in proportion to the density of states, which in doped crystals missed measurements by more, nearly always falling short, and sometimes had the wrong sign.", "Doping only moves the Fermi level in the static crystal's bands, which is crude at 10²¹ per cm³. Phonon drag and polarons are left out, and whether the crystal can be so doped or so heated isn't calculated.", "The remaining notes are on the crystal's structure and ground state.", "Without spin–orbit coupling, a narrow gap in r²SCAN+rVV10 of a compound of Sb, Te, Hg or Tl can be too wide as well as too narrow.", "With spin–orbit coupling a gap in r²SCAN+rVV10 is usually too narrow, so it needn't be nearer the real one than the gap without."], "caution": "Some of these results are doubtful; see the notes after them.", "structure": {"cell": {"a": 7.427}, "sites": [["Na", "4a", 0, 0, 0], ["Na", "8c", 0.25, 0.25, 0.25], ["Sb", "4b", 0.5, 0.5, 0.5]], "relaxed_in": "r²SCAN+rVV10", "starting_structure": "a calculated one from the Materials Cloud three-dimensional crystals database, as copied in the data set Massive Atomic Diversity"}, "values": {"net_doping_per_cm3": [1e+18, 1e+19, 1e+20, 1e+21], "seebeck_coefficient_microvolt_per_K": {"300 K": [557, 361, 179, 65], "600 K": [666, 468, 276, 122], "900 K": [532, 532, 339, 164]}, "seebeck_coefficient_with_scattering_by_density_of_states_microvolt_per_K": {"300 K": [494, 298, 123, 29], "600 K": [592, 395, 206, 64], "900 K": [29, 445, 262, 99]}, "conductivity_over_relaxation_time_1e18_per_ohm_m_s": {"300 K": [0.028, 0.28, 2.7, 24], "600 K": [0.026, 0.26, 2.5, 23], "900 K": [0.028, 0.24, 2.4, 22]}, "undoped_seebeck_coefficient_microvolt_per_K": {"600 K": -585, "900 K": -408}, "undoped_seebeck_coefficient_with_scattering_by_density_of_states_microvolt_per_K": {"600 K": -850, "900 K": -594}, "undoped_conductivity_over_relaxation_time_1e18_per_ohm_m_s": {"600 K": 0.00043, "900 K": 0.023}, "undoped_carriers_of_each_sign_per_cm3": {"600 K": 3300000000000000.0, "900 K": 1.9e+17}, "fermi_level_below_the_valence_band_top_eV": {"300 K": [-0.1, -0.04, 0.03, 0.18], "600 K": [-0.26, -0.14, -0.02, 0.17], "900 K": [-0.45, -0.27, -0.09, 0.14]}, "conductivity_mass_in_electron_masses": {"300 K": [1.0, 1.0, 1.0, 1.2], "600 K": [1.1, 1.1, 1.1, 1.2], "900 K": [1.2, 1.2, 1.2, 1.3]}, "seebeck_mass_in_electron_masses": {"300 K": [1.6, 1.6, 1.7, 2.2], "600 K": [1.9, 1.9, 2.0, 2.3], "900 K": [2.1, 2.1, 2.1, 2.3]}, "highest_power_factor_over_relaxation_time_1e10_W_per_m_K2_s": {"300 K": 10, "600 K": 34, "900 K": 60}, "doping_at_that_power_factor_per_cm3": {"300 K": 1e+21, "600 K": 1e+21, "900 K": 1e+21}, "seebeck_coefficient_at_that_power_factor_microvolt_per_K": {"300 K": 65, "600 K": 122, "900 K": 164}, "with_a_coefficient_of_at_least_100_microvolt_per_K": {"highest_power_factor_over_relaxation_time_1e10_W_per_m_K2_s": {"300 K": 9.7}, "doping_at_that_power_factor_per_cm3": {"300 K": 4e+20}, "seebeck_coefficient_at_that_power_factor_microvolt_per_K": {"300 K": 102}}, "gap_of_these_bands_eV": 1.03}, "ground_state": {"method": "r²SCAN+rVV10", "program": "dft", "energy_above_hull_meV_per_atom": 15, "magnetic_order": "none"}, "notes_on_the_results": {"notes": ["The undoped crystal's own electrons and holes change the coefficient by 10 μV/K or more up to 10¹⁸ per cm³ at 900 K, and the second set's often at heavier doping and lower temperature too. Those values hang on the gap, and on giving electrons and holes the same relaxation time. r²SCAN usually makes a gap too narrow. HSE06 gives these bands a gap of 0.96 eV.", "The bands have a gap of 1.03 eV, against a gap of 1.20 eV without spin–orbit coupling.", "Within 0.3 eV of their top, the valence bands have maxima at Γ (one valley, shared by 2 bands).", "The undoped values hang on the gap, and the coefficient above all on the assumption that electrons and holes have the same relaxation time. At 600 K they hold only for a perfect crystal, since a real one's defects can outnumber so few carriers. At 600 K the coefficient can be tens of μV/K off, since the sums count no state over 18 kT from the Fermi level. At 300 K the gap is too wide for the sums to give them.", "The highest power factor is sought among the dopings of 10¹⁷ to 10²¹ per cm³ that give the coefficient the carriers' own sign, and leave the Fermi level within 0.5 eV of the gap. At 300, 600 and 900 K it is still rising at one of those limits. At 300 K its coefficient is under 100 μV/K in size, so the carriers' own conduction of heat would leave a poor thermoelectric.", "The remaining notes are on the crystal's structure and ground state.", "The crystal lies 15 meV per atom above another structure of this formula, a measured one (COD 1010292) in space group P6_3/mmc."]}, "run_times": {"this_property": ["r²SCAN single point, 2 runs (4 atoms): 4 s (5×5×5 k-mesh) and 6 s (7×7×7 k-mesh) on 4 vCPUs (AMD EPYC).", "r²SCAN single point with band energies, 5 runs (4 atoms, 5×5×5 k-mesh): from 4 s (bands at 12 k-points) to 6 s (bands at 29 k-points) on 4 vCPUs (AMD EPYC), summing to 25 s.", "r²SCAN+SOC single point with band energies, 4 runs (4 atoms, 5×5×5 k-mesh): from 7 s (bands at 7 k-points) to 18 s (bands at 70 k-points) on 4 vCPUs (Intel Xeon), summing to 44 s.", "BoltzTraP2, band interpolation and Boltzmann transport (4 atoms, 4 bands, 92 irreducible k-points): 9 s on 4 vCPUs (AMD EPYC).", "BoltzTraP2, band interpolation and search for valleys (4 atoms, 4 bands, 92 irreducible k-points): 10 s on 4 vCPUs (AMD EPYC).", "Together these used 6.5 vCPU-minutes."]}}